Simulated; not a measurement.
{"formula": "CuNiI4", "space_group": "C2", "property": "magnetic ground state among collinear orders", "method": {"name": "r²SCAN+U+rVV10 (U = 2.4 eV on Ni)", "program": "dft", "known_error": "On oxides and halides with a U in our tests, it told rightly whether a magnet has a net moment or is an antiferromagnet in 158 of 184, missed measured ordered moments by 0.3 μB on average, and gave an order to 10 of 11 that really have none. Its competing phases and elements may have used any of our builds. Put on one zero, their energies agreed within 0.13 meV per atom in nine of ten, but about one magnetic run in fifty ended in another state."}, "notes": ["The moments are spins alone, and a site's is that within a sphere whose radius is about 0.4 of its atom's shortest bond.", "A label such as I2 counts that element's sites, in the structure's order.", "The values with spin–orbit coupling rest on a further run, with no atom moved and the spins started along c. All the others leave it out.", "r²SCAN binds monovalent Cu in halides too weakly against divalent Cu and the metal, by 0.3 to 0.5 eV for each Cu atom in our tests against measurement. So it makes the real CuCl, CuBr and CuI unstable, and halides with less Cu too stable.", "The ground state's two gaps alone don't show whether spin–orbit coupling has inverted the bands.", "With spin–orbit coupling a gap in r²SCAN+U+rVV10 is usually too narrow, unless the bands are inverted, so it needn't be nearer the real one than the gap without.", "With a U, an order of the d orbitals can distort a crystal far more than it really does."], "caution": "Some of these results are doubtful; see the notes after them.", "structure": {"cell": {"a": 9.218, "b": 8.706, "c": 6.788, "beta": 131.17}, "sites": [["Cu", "2a", 0, 0, 0], ["Ni", "2b", 0, 0.2716, 0.5], ["I", "4c", 0.2176, 0.1002, 0.4715], ["I", "4c", 0.2432, 0.3615, 0.9791]], "relaxed_in": "r²SCAN+U+rVV10 (U = 2.4 eV on Ni)", "starting_structure": "a calculated one from the Alexandria database"}, "values": {"magnetic_order": "antiferromagnetic", "kind_of_order_is_decided_in_this_method": false, "net_moment_μB_per_formula_unit": 0.0, "site_moments_μB": {"Cu": [0.35, -0.35], "Ni": [1.54, -1.54], "I2": [0.04, -0.04], "I1": [0.11, -0.11, 0.0]}, "with_spin_orbit": {"sizes_of_spin_moments_μB": {"Cu": 0.32, "Ni": 1.53}}, "without_it_on_the_same_k_points": {"sizes_of_spin_moments_μB": {"Cu": 0.35, "Ni": 1.54}}, "list_of_orders": [{"order": "the ground state's order (spins opposed in half of the Ni–Ni pairs at 6.34 Å and half at 6.71 Å)", "energy_meV_per_magnetic_atom": -47}, {"order": "parallel spins on Ni with Cu opposed", "energy_meV_per_magnetic_atom": -47}, {"order": "spins opposed in all of the Ni–Ni pairs at 6.34 Å and all at 6.71 Å", "energy_meV_per_magnetic_atom": -41}, {"order": "spins opposed in all of the Ni–Ni pairs at 6.34 Å and none at 6.71 Å", "energy_meV_per_magnetic_atom": -40}, {"order": "parallel spins", "energy_meV_per_magnetic_atom": 0}]}, "ground_state": {"method": "r²SCAN+U+rVV10", "program": "dft", "energy_above_hull_meV_per_atom": 112}, "notes_on_the_results": {"notes": ["By their coarse meshes of k-points, the list's energies can be several meV off.", "The crystal's relaxation began in space group I-4 with 6 atoms in the primitive cell, and didn't keep that symmetry.", "The magnetic order is undecided, since the orders that were compared may have ended in different structures or states. The values are for the one that ends lowest. Spins are opposed in all of the Ni–Ni pairs at 6.33 Å and in none at 6.35 Å. The spins form alternating (−1 1 1) layers, 5.3 Å apart. With its spins parallel, the net moment is 1.12 μB per formula unit, which counts the spin outside the spheres too.", "This is the lowest state found from 23 collinear starts. The list's distances and energies, per Ni, are from rougher runs with fewer k-points, on one structure close to the final one. With the two compared states relaxed and with the full k-points, this state lies 29 meV per Ni below parallel spins. The list leaves out further states, from −28 up.", "The spins lie far apart for so large a coupling. So the final difference probably comes from a distortion or a state that only one of the orders reached.", "The electrons with a U may settle in several states, and this is the lowest that a search found in this cell. The orbitals with a U have less symmetry than the starting structure, and the atoms were free to follow. A run that starts from free atoms' orbitals, with high parallel spins, ends instead in a metal. That lies 27 meV per atom above the lowest state that a search of the orbitals finds, with both on a starting guess that a learned potential had relaxed and DFT hadn't.", "The crystal has moments on Cu, which has no U, and in our tests on such compounds so narrow a gap in r²SCAN+U+rVV10 was typically a seventh of HSE06's."]}}